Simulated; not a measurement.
{"formula": "Y3RhIr2Ga2Sn", "space_group": "Amm2", "property": "orbital make-up of the electronic states", "method": {"name": "r²SCAN, with Löwdin's projections of the states", "program": "our DFT code", "known_error": "In our tests on 61 crystals, our DFT code and VASP agreed within 0.05 eV on a centre and 1 point on a share nine times in ten, but another choice of orbitals often changes a share by 10 to 60% of itself, and typically moves a centre by 0.1 eV, or by 0.3 for an early metal's d and 0.7 for a metal's p."}, "notes": ["Our DFT code projects the states on free atoms' orbitals, made orthogonal by Löwdin's method, and our own script averages over energy, so counts and shares are approximate.", "A shell's centre is the mean energy of the middle 80% of its filled states, over all its element's atoms, and its marks are the means around their 10% and 90% points. Its count includes its share of the bonds, so a formally empty shell has one too.", "Energies are from the Fermi level, and states are counted down to −12 eV, or −17 for Y 4d, Ga 4s, Ga 4p, Sn 5s and Sn 5p. A shell may have gaps between its marks, so its centre is a mean and needn't be a level. Weight in a distant band can pull a mark far out, and the centre too.", "Densities of states are of both spins, and are converged to about 5%, except beside narrow peaks and in dips. Those at the Fermi level are averaged over about 0.1 eV, so beside a steep edge they take in its tail.", "The rest of the states lies in shells that aren't named, such as most elements' outer s, or in no orbital, as between the atoms. Most metals' empty p shells aren't projected on, so their neighbours' counts and shares take in part of that weight.", "The d shell of Y is wide enough to take in part of the neighbours' states, so its weight in the filled states and at the Fermi level can be too high.", "These states are calculated without spin–orbit coupling, which would split Ir 5d and Sn 5p."], "structure": {"cell": {"a": 3.887, "b": 12.524, "c": 7.273}, "sites": [["Y", "2a", 0, 0, 0], ["Y", "4d", 0, 0.2089, 0.3938], ["Rh", "2a", 0, 0, 0.6106], ["Ir", "4e", 0.5, 0.1678, 0.0974], ["Ga", "4e", 0.5, 0.127, 0.7251], ["Sn", "2b", 0.5, 0, 0.3526]], "relaxed_in": "r²SCAN", "starting_structure": "a calculated one from the Open Quantum Materials Database"}, "values": {"filled_shells": {"Y 4d": {"electrons_per_atom": 2.0, "centre_eV": -2.74, "lower_mark_eV": -6.0, "upper_mark_eV": -0.4}, "Rh 4d": {"electrons_per_atom": 8.4, "centre_eV": -2.5, "lower_mark_eV": -4.2, "upper_mark_eV": -1.3}, "Ir 5d": {"electrons_per_atom": 8.2, "centre_eV": -2.54, "lower_mark_eV": -3.8, "upper_mark_eV": -1.3}, "Ga 4s": {"electrons_per_atom": 1.2, "centre_eV": -6.63, "lower_mark_eV": -8.3, "upper_mark_eV": -2.4}, "Ga 4p": {"electrons_per_atom": 2.1, "centre_eV": -2.82, "lower_mark_eV": -5.7, "upper_mark_eV": -0.4}, "Sn 5s": {"electrons_per_atom": 1.3, "centre_eV": -8.05, "lower_mark_eV": -9.4, "upper_mark_eV": -3.1}, "Sn 5p": {"electrons_per_atom": 2.7, "centre_eV": -3.27, "lower_mark_eV": -5.7, "upper_mark_eV": -0.5}}, "states_at_the_fermi_level_per_eV_per_atom": 0.55, "mean_states_per_eV_per_atom_in_ranges_from_the_fermi_level": {"−1.5 to 0 eV": 0.51, "−0.3 to 0 eV": 0.54, "0 to 0.3 eV": 0.68, "0 to 1.5 eV": 0.45}, "shares_at_the_fermi_level_percent": {"Y 4d": 36, "Ga 4p": 19, "Ir 5d": 15, "Sn 5p": 11, "Rh 4d": 8, "Ga 4s": 1, "Sn 5s": 1, "the rest": 9}, "states_at_the_fermi_level_per_eV_per_atom_of_its_element": {"Y 4d": 0.58, "Rh 4d": 0.4, "Ir 5d": 0.38, "Ga 4s": 0.03, "Ga 4p": 0.47, "Sn 5s": 0.033, "Sn 5p": 0.55}}, "ground_state": {"method": "r²SCAN", "program": "our DFT code", "energy_above_hull_meV_per_atom": 41, "magnetic_order": "none"}, "notes_on_the_results": {"notes": ["Within 1.5 eV of the Fermi level the density of states, per eV and atom and averaged over about 0.1 eV, is highest (0.86) at the lower end of that range. Within 1.5 eV of the Fermi level it is lowest (0.28) at +1.30 eV."]}, "run_times": {"this_property": ["Our DFT code, r²SCAN single point with density of states (9 atoms, 324 k-points, 2,057-point k-mesh for the density of states): 46 s on 16 vCPUs (AMD EPYC)."]}}